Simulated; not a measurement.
{"formula": "Rb3K2TlF6", "space_group": "C2/m", "property": "refractive index and optical absorption", "method": {"name": "r²SCAN by independent particles, moved to HSE06's gap, without excitons, local fields, phonons or spin–orbit coupling", "program": "dft", "known_error": "In our tests on 54 crystals with direct gaps over 1.2 eV, it missed the refractive index measured below the gap by 3% on average, while Abbe numbers were about a quarter too high, and absorption near the edge was often only half the measured."}, "notes": ["If p, d or f levels of Tl form a band edge, spin–orbit coupling mixes them, which can shrink the spread between polarisations.", "The onsets share the error of HSE06's gap. In our tests on ten halides of Tl or Pb, HSE06 without spin–orbit coupling missed the measured gap by 0.3 eV on average, either way.", "In our tests on five halides of Tl or Pb, HSE06's gap with the coupling was 0.4 to 1.0 eV narrower than the measured one.", "Coordinates of k are in the reciprocal axes of the conventional cell.", "The remaining notes are on the crystal's structure and ground state.", "Without spin–orbit coupling, the gap in r²SCAN of a halide of Tl or Pb is typically about 10% too narrow.", "With spin–orbit coupling a gap in r²SCAN is usually too narrow, so it needn't be nearer the real one than the gap without."], "caution": "Some of these results are doubtful; see the notes after them.", "values": {"refractive_index_at_long_wavelengths": 1.54, "electronic_permittivity": 2.37, "refractive_index_at_589_nm": 1.56, "refractive_index_at_589_nm_by_polarisation": {"at 28° from c": 1.55, "at 14° from a": 1.55, "along b": 1.56}, "birefringence_at_long_wavelengths": 0.009, "birefringence_at_589_nm": 0.012, "abbe_number": 42, "onset_of_direct_absorption_at_1_per_μm_eV": 5.45, "onset_above_band_gap_eV": 0.0, "onset_of_direct_absorption_at_10_per_μm_eV": 5.46, "direct_absorption_at_589_nm_per_μm": 0, "efficiency_of_an_ideal_solar_cell_0.5_μm_thick_by_direct_absorption_percent": 0.0}, "structure": {"cell": {"a": 17.004, "b": 3.9, "c": 7.824, "beta": 103.3}, "sites": [["Rb", "2a", 0, 0, 0], ["Rb", "4i", 0.3344, 0, 0.6675], ["K", "4i", 0.3323, 0, 0.1647], ["Tl", "2c", 0, 0, 0.5], ["F", "4i", 0.1672, 0, 0.5942], ["F", "4i", 0.17, 0, 0.0758], ["F", "4i", 0.4953, 0, 0.2473]], "relaxed_in": "r²SCAN", "starting_structure": "a calculated one from the Alexandria database"}, "ground_state": {"method": "r²SCAN", "program": "dft", "energy_above_hull_meV_per_atom": 13, "magnetic_order": "none"}, "notes_on_the_results": {"notes": ["Every transition is moved up by 0.75 eV, which makes the least direct gap 5.45 eV, as in HSE06. That is also its band gap.", "The transition across r²SCAN's least direct gap, at the zone-boundary point k = (0.5, 0.5, −0.5), is allowed: its Kane energy 2|p|²/m is 2.42 eV, as a mean over polarisations.", "Some polarisation reaches 1 per μm at 5.45 eV, and at 5.85 eV all of them do, a spread of 0.41 eV. The first polarisation lies along b and the last at 30° from a, 90° apart.", "Up to 12 eV, the mean ε₂, smoothed by 0.1 eV, has 5 peaks, of which the lowest in energy and the most prominent are 0.90 at 5.6 eV, 1.9 at 6.6 eV, 1.4 at 7.3 eV and 1.4 at 10.4 eV.", "Spin–orbit coupling, which is left out, narrows the least direct gap by 0.29 eV, and may move the onsets by as much."]}, "run_times": {"this_property": ["HSE06 single point with band energies (12 atoms, 30 k-points, bands at 6 k-points): 14 s on 16 vCPUs (Intel Xeon).", "r²SCAN single point with independent-particle optics (12 atoms, 80 k-points, 99 bands, k·p interpolation between the k-points): 53 s on 4 vCPUs (Intel Xeon).", "r²SCAN single point with independent-particle optics (12 atoms, 80 k-points, 1 k-point for the optics, 29 empty bands): 32 s on 4 vCPUs (Intel Xeon).", "Together these used 9.4 vCPU-minutes."]}}